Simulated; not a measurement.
{"material": "amorphous Hf₆₄La₃₆ oxynitride with 28% N", "family": "amorphous high-κ oxides", "design": {"base": "La", "second": "Hf", "second_percent": 64, "third": null, "third_percent": 0, "fourth": null, "fourth_percent": 0, "nitrogen": 28}, "nominal_atomic_percent": {"Hf": 24.65, "La": 13.86, "N": 17.22, "O": 44.27}, "method": "One cell of this glass, which learned potentials quenched from the melt and DFT then relaxed. One cell's values scatter about the glass's. Springs kept the hot anions from pairing. So fast a quench leaves more disorder than a real glass has, and the composition may really crystallise or unmix. VASP then calculated the cells in r²SCAN+rVV10 at one k-point, without spin. A learned potential proposes how the ions follow a strain or a field, and directions in which it slides are pinned. That can leave one cell's modulus a fifth too high. The moduli are Voigt's averages, an upper bound. Neighbours are counted within 1.32 times the cation's usual distance to its three nearest anions, and their means are over the cations. The mean bond length averages each kind of bond's median. The formation energy is from the elements' crystals and molecules, with no correction. The electrons' responses are plain r²SCAN's. The spectrum is of independent electrons on a finer mesh, with the empty bands raised by HSE06's shift. Tauc's line is fitted where α is 30,000 to 200,000 per cm, and no gap is given where it ends well below the cells' lowest transitions. The index is at 633 nm, from ε∞ in a finite field, with that spectrum's dispersion.", "check_against_measurements": {"summary": "Against measurements on dense films and bulk glasses of oxides and oxynitrides, this method's mean error, and its root-mean-square error in a change, were: density 1% low and 5% (45 cases); Young's modulus 18% low and 21% (29 cases); index 1% high and 3% (34 cases); dielectric constant κ 3% low and 37% (76 cases); Tauc gap 13% low and 23% (31 cases, and 1 with no value). Over amorphous materials of all sorts, they were 1% high and 2% for 50 bond lengths, and 1% high and 13% for 53 coordination numbers. No formation energy or thermal conductivity was compared.", "properties": {"density": {"bar": "met", "least_change_taken_as_resolved": "12%"}, "Young's modulus": {"bar": "missed, with an error in a change of 21% (23% among films), against a bar of 11% and 64% for predicting no change", "least_change_taken_as_resolved": "26%"}, "refractive index": {"bar": "missed, with an error in a change of 4.1% among films, against a bar of 3.5% and 19% for predicting no change", "least_change_taken_as_resolved": "7%"}, "dielectric constant κ": {"bar": "missed, with an error in a change of 37% (45% among films), against a bar of 15% and 90% for predicting no change", "least_change_taken_as_resolved": "57%"}, "Tauc gap": {"bar": "missed, with an error in a change of 23%, against a bar of 9% and 39% for predicting no change", "least_change_taken_as_resolved": "26%"}, "mean bond length": {"bar": "missed, with an error in a change of 2.7% among films, against a bar of 2% and 22% for predicting no change", "least_change_taken_as_resolved": "4%"}, "mean coordination number": {"bar": "missed, with an error in a change of 13% (15% among films), against a bar of 10% and 69% for predicting no change", "least_change_taken_as_resolved": "17%"}}}, "known_limit": "In the comparison with measurements, five of nine films with much La or Zr had a calculated κ of 1.6 to 1.8 times the measured one, though two of LaLuO₃ had a third too little. So a rise in κ that comes from adding either may not be real.", "atoms_in_the_cell": {"Hf": 24, "La": 15, "N": 17, "O": 45}, "density_g_per_cm3": 8.052, "youngs_modulus_gpa": 93.177, "mean_coordination": 6.0, "mean_bond_length_angstrom": 2.282, "formation_energy_ev_per_atom": -3.126, "static_dielectric_constant": 21.965, "refractive_index": 2.243, "tauc_gap_ev": 3.788, "bulk_modulus_gpa": 95.19, "shear_modulus_gpa": 34.849, "electronic_dielectric_constant": 4.788, "hse06_gap_between_levels_at_gamma_ev": 3.251, "failures": [], "structure_from_the_learned_potential": {"cubic_cell_side_angstrom": 11.474, "positions_angstrom": {"Hf": [[6.84, 0.16, 2.784], [0.379, 8.16, 7.63], [1.048, 10.378, 5.033], [5.061, 0.493, 8.977], [9.521, 11.29, 4.354], [7.586, 5.17, 5.463], [5.578, 5.737, 8.184], [6.578, 9.156, 9.818], [9.481, 7.949, 10.096], [3.243, 1.178, 2.879], [6.599, 6.277, 11.063], [6.036, 3.268, 2.098], [3.934, 3.456, 10.493], [4.913, 9.227, 1.952], [10.671, 2.24, 9.9], [9.378, 5.255, 8.717], [3.067, 9.64, 8.29], [7.221, 2.708, 8.332], [3.143, 10.764, 11.282], [2.019, 1.179, 8.942], [6.416, 2.221, 5.175], [8.865, 3.038, 3.431], [8.617, 4.009, 0.386], [0.024, 10.283, 10.658]], "La": [[3.497, 3.502, 6.121], [1.08, 8.438, 2.079], [9.379, 10.962, 7.862], [7.908, 8.215, 6.389], [7.894, 0.57, 11.261], [4.289, 5.871, 2.543], [10.876, 2.45, 6.363], [4.574, 10.953, 5.626], [10.799, 6.328, 5.013], [1.425, 4.961, 8.44], [3.394, 6.961, 10.722], [8.796, 6.995, 2.041], [3.191, 7.335, 5.645], [1.132, 4.212, 0.962], [11.275, 0.898, 1.702]], "N": [[8.244, 8.821, 8.65], [7.902, 1.238, 4.395], [1.804, 10.677, 9.723], [1.628, 9.5, 6.8], [5.114, 5.073, 10.203], [6.802, 4.909, 1.137], [10.149, 0.291, 10.723], [2.363, 4.789, 10.647], [6.88, 3.906, 3.936], [5.765, 7.401, 9.277], [4.577, 10.075, 9.883], [10.728, 3.835, 8.531], [7.646, 2.18, 1.6], [5.131, 1.681, 3.67], [8.819, 5.851, 10.795], [3.473, 0.201, 7.708], [2.551, 0.185, 4.469]], "O": [[1.101, 2.194, 10.552], [6.416, 3.748, 6.632], [5.49, 7.476, 0.944], [3.86, 11.183, 1.752], [5.824, 2.264, 9.698], [1.543, 8.527, 4.271], [10.393, 1.741, 3.712], [2.276, 6.297, 1.571], [6.264, 6.443, 6.322], [9.414, 4.057, 5.089], [7.381, 4.71, 8.664], [3.656, 1.153, 10.47], [10.815, 7.032, 2.795], [1.674, 2.214, 2.179], [10.756, 6.732, 8.966], [10.498, 3.045, 0.393], [1.355, 3.592, 6.344], [8.421, 10.345, 5.738], [11.201, 10.46, 3.406], [10.669, 8.64, 0.139], [5.835, 10.166, 3.63], [10.922, 0.017, 5.87], [3.747, 5.465, 7.392], [7.019, 11.222, 9.224], [9.415, 4.581, 2.21], [4.234, 7.989, 3.387], [8.991, 5.925, 6.842], [5.947, 1.263, 7.022], [2.148, 7.783, 8.918], [1.174, 10.674, 0.857], [10.815, 9.34, 9.012], [0.093, 1.156, 8.302], [3.24, 8.914, 0.761], [4.449, 9.033, 6.821], [8.498, 2.738, 10.17], [8.311, 6.707, 4.314], [3.516, 5.186, 4.534], [7.735, 8.246, 11.264], [1.049, 6.53, 6.586], [3.069, 2.985, 8.58], [4.224, 3.265, 1.141], [8.698, 10.97, 2.485], [8.804, 1.769, 7.604], [6.352, 10.601, 1.03], [10.389, 8.267, 6.229]]}}, "structure_relaxed_by_dft": {"cubic_cell_side_angstrom": 11.474, "positions_angstrom": {"Hf": [[6.784, 0.204, 2.747], [0.412, 8.165, 7.673], [0.949, 10.272, 5.045], [5.096, 0.543, 8.948], [9.455, 11.273, 4.33], [7.58, 5.196, 5.443], [5.584, 5.739, 8.205], [6.601, 9.179, 9.888], [9.532, 7.944, 10.13], [3.204, 1.161, 2.865], [6.638, 6.273, 11.071], [6.0, 3.32, 2.094], [3.948, 3.465, 10.483], [4.935, 9.22, 1.949], [10.68, 2.217, 9.875], [9.37, 5.283, 8.701], [3.135, 9.63, 8.291], [7.27, 2.703, 8.343], [3.202, 10.804, 11.273], [2.032, 1.178, 8.907], [6.395, 2.226, 5.205], [8.835, 3.043, 3.438], [8.62, 3.959, 0.374], [0.095, 10.275, 10.677]], "La": [[3.513, 3.515, 6.123], [1.082, 8.423, 2.088], [9.435, 10.926, 7.836], [7.806, 8.23, 6.45], [7.962, 0.502, 11.295], [4.25, 5.907, 2.542], [10.853, 2.446, 6.315], [4.485, 10.93, 5.58], [10.804, 6.474, 5.015], [1.415, 4.923, 8.443], [3.395, 6.968, 10.734], [8.781, 6.955, 2.041], [3.199, 7.314, 5.685], [1.146, 4.201, 0.942], [11.262, 0.862, 1.755]], "N": [[8.278, 8.857, 8.712], [7.843, 1.219, 4.355], [1.848, 10.691, 9.713], [1.692, 9.484, 6.793], [5.105, 5.104, 10.217], [6.825, 4.925, 1.155], [10.205, 0.264, 10.706], [2.378, 4.816, 10.634], [6.873, 3.908, 3.939], [5.799, 7.422, 9.299], [4.608, 10.11, 9.87], [10.684, 3.834, 8.512], [7.565, 2.187, 1.583], [5.031, 1.697, 3.772], [8.837, 5.822, 10.798], [3.492, 0.207, 7.684], [2.464, 0.012, 4.334]], "O": [[1.12, 2.26, 10.479], [6.496, 3.765, 6.652], [5.516, 7.471, 0.975], [3.998, 11.273, 1.705], [5.816, 2.332, 9.668], [1.361, 8.368, 4.328], [10.352, 1.73, 3.748], [2.252, 6.315, 1.549], [6.217, 6.44, 6.317], [9.393, 4.084, 5.08], [7.38, 4.715, 8.722], [3.671, 1.176, 10.442], [10.822, 6.972, 2.749], [1.635, 2.219, 2.193], [10.781, 6.723, 8.979], [10.496, 2.977, 0.39], [1.36, 3.538, 6.352], [8.364, 10.316, 5.712], [11.108, 10.378, 3.391], [10.75, 8.616, 0.159], [5.833, 10.183, 3.62], [10.872, 11.466, 5.842], [3.741, 5.493, 7.418], [7.033, 11.255, 9.254], [9.42, 4.524, 2.183], [4.181, 8.015, 3.407], [8.956, 5.992, 6.845], [5.952, 1.289, 7.048], [2.171, 7.813, 8.93], [1.23, 10.72, 0.872], [10.851, 9.328, 9.048], [0.107, 1.152, 8.264], [3.271, 8.95, 0.773], [4.525, 9.023, 6.834], [8.516, 2.674, 10.164], [8.277, 6.78, 4.317], [3.517, 5.207, 4.544], [7.778, 8.204, 11.285], [1.033, 6.521, 6.623], [3.116, 2.988, 8.564], [4.17, 3.291, 1.146], [8.67, 11.069, 2.402], [8.827, 1.736, 7.565], [6.393, 10.506, 0.987], [10.417, 8.383, 6.289]]}}, "run_times": ["melt and quench on the learned potential PET-MAD-S 1.6, 6 runs (99 to 104 atoms): 4,141 to 6,864 s each on 4 vCPUs (AMD EPYC, Intel Xeon).", "r²SCAN+rVV10 relaxation in VASP, 6 runs (99 to 104 atoms): 652 to 3,000 s each on 16 vCPUs (AMD EPYC, Intel Xeon).", "r²SCAN response to a field in VASP, 4 runs (99 to 104 atoms): 2,577 to 4,307 s each on 16 vCPUs (AMD EPYC, Intel Xeon).", "r²SCAN+rVV10 force constants in VASP, 4 runs (99 to 104 atoms): 826 to 1,450 s each on 16 vCPUs (AMD EPYC).", "r²SCAN+rVV10 elastic constants in VASP, 6 runs (99 to 104 atoms): 1,411 to 3,873 s each on 16 vCPUs (AMD EPYC, Intel Xeon).", "HSE06 levels in VASP, 4 runs (99 to 104 atoms): 346 to 534 s each on 16 vCPUs (AMD EPYC, Intel Xeon).", "r²SCAN optical spectrum in VASP, 4 runs (99 to 104 atoms): 839 to 1,991 s each on 16 vCPUs (AMD EPYC, Intel Xeon)."]}